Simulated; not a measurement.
{"formula": "Ba2MnAs2", "space_group": "Ibam", "property": "magnetic ordering temperature, exchange couplings and magnons", "method": {"name": "r²SCAN linear response, with a classical Monte Carlo", "program": "The DFT code and UppASD 6.0.2"}, "notes": ["The spins are turned slightly, with all the electrons free to relax, and the energy is mapped on E = −Σ J e·e over pairs of unit vectors, so a positive J favours parallel spins.", "The Curie–Weiss temperature is much rougher than an ordering temperature, and can have the wrong sign where couplings compete.", "A coupling's neighbours are the number of such pairs that an atom of its first site has, on average.", "With the same couplings, quantum spins S would have mean-field and Curie–Weiss temperatures (S + 1)/S times as large as these classical ones.", "The remaining notes are on the crystal's structure and ground state.", "Without a U, the gap in r²SCAN+rVV10 of a compound with moments on an open d shell can be several times too narrow.", "r²SCAN+rVV10 can choose the wrong magnetic order, or give one to a crystal that really has none."], "caution": "Some of these results are doubtful; see the notes after them.", "values": {"neel_temperature_K": 64, "mean_field_temperature_K": 573, "curie_weiss_temperature_K": -660, "model_keeps_the_order": true, "magnon_bandwidth_meV": null, "mean_spins_with_what_they_induce_μB": {"Mn": 4.8}, "chief_couplings": [{"pair": "Mn–Mn", "distance_Å": 3.24, "neighbours": 2, "spins": "opposed", "J_meV": -78.1}, {"pair": "Mn–Mn", "distance_Å": 6.47, "neighbours": 2, "spins": "parallel", "J_meV": -5.1}, {"pair": "Mn–Mn", "distance_Å": 7.58, "neighbours": 4, "spins": "half opposed", "J_meV": -0.34}]}, "structure": {"cell": {"a": 6.999, "b": 13.451, "c": 6.474}, "sites": [["Ba", "8j", 0.1846, 0.3579, 0], ["Mn", "4a", 0, 0, 0.25], ["As", "8j", 0.2025, 0.1069, 0]], "relaxed_in": "r²SCAN+rVV10", "starting_structure": "a calculated one from the Alexandria database"}, "ground_state": {"method": "r²SCAN+rVV10", "program": "dft", "energy_above_hull_meV_per_atom": 0, "magnetic_order": "antiferromagnetic"}, "notes_on_the_results": {"notes": ["In this calculation it is an insulator.", "All of one atom's couplings add up to: Mn +148 meV. In such a sum each counts as positive where it favours this order. The model fades them out between 7 and 14 Å, and each sum is of the faded ones, though the chief couplings are given whole. In the model, parallel spins lie 159 meV per spin above this order, with the structure held.", "Cooled in UppASD, the model ends in a spiral or canted state, 0.20 meV per spin below this order. That gain is only 0.3% of the cooled state's energy. In that state the Mn–Mn pairs at 7.58 Å that are parallel in this order have a mean cosine of −0.39, and the Mn–Mn pairs at 8.24 Å that are opposed in this order have a mean cosine of +0.39. It differs only in how its layers are stacked, so it counts as the same.", "In one direction its order has next to no stiffness, since its layers or chains are hardly coupled or since couplings cancel, and a lone layer or chain of such spins never quite orders. So the Monte Carlo's figure is only an estimate: the temperature at which the order spreads across the finite sample that was simulated, or across one of its layers. Whether and where the real crystal orders would depend on its anisotropy and on quantum fluctuations, which are left out.", "Since this order isn't stable in the model, it has no magnons.", "The response is on a k-mesh of 50 points, with a smearing of 0.05 eV.", "For Cr, Mn, Fe and Ni, r²SCAN's couplings are usually too strong (judging by Alaei et al., arXiv:2504.15764). Classical spins order too low, which partly hides that in the temperature."]}, "run_times": {"this_property": ["r²SCAN single point (20 atoms, 30 k-points, spin-polarised, light settings): 10 s on 16 vCPUs (AMD EPYC).", "r²SCAN single point with exchange couplings (20 atoms, 50 k-points, spin-polarised): 5.5 min on 16 vCPUs (Intel Xeon).", "UppASD, classical Heisenberg Monte Carlo temperature scan with the model's ground state (4 spins and 140 couplings per cell, supercells of some thousands of spins): 5.5 min on 2 vCPUs (AMD EPYC).", "UppASD, classical Heisenberg Monte Carlo temperature scan with the model's ground state, repeated with runs 16 times as long (4 spins and 140 couplings per cell, supercells of some thousands of spins): 24 min on 4 vCPUs (AMD EPYC).", "Together these used 3.3 vCPU-hours."]}}